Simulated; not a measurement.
{"material": "amorphous Si₇₃Y₂₇ oxynitride with 48% N", "family": "silicate glasses and oxynitrides", "design": {"base": "Si", "second": "Y", "second_percent": 27, "third": null, "third_percent": 0, "fourth": null, "fourth_percent": 0, "nitrogen": 48}, "nominal_atomic_percent": {"N": 28.83, "O": 31.23, "Si": 29.15, "Y": 10.78}, "method": "One cell of this glass, which learned potentials quenched from the melt and DFT then relaxed. One cell's values scatter about the glass's. Springs kept the hot anions from pairing. So fast a quench leaves more disorder than a real glass has, and the composition may really crystallise or unmix. VASP then calculated the cells in r²SCAN+rVV10 at one k-point, without spin. A cell counts as relaxed if no force is over 0.15 eV/Å. A learned potential proposes how the ions follow a strain or a field, and directions in which it slides are pinned. That can leave one cell's modulus a fifth too high. The moduli are Voigt's averages, an upper bound. Neighbours are counted within 1.32 times the cation's usual distance to its three nearest anions, and their means are over the cations. The mean bond length averages each kind of bond's median. The formation energy is from the elements' crystals and molecules, whose runs had their own cutoff and k-meshes, with no correction. The electrons' responses are plain r²SCAN's. The spectrum is of independent electrons on a finer mesh, with the empty bands raised by HSE06's shift. Tauc's line is fitted where α is 30,000 to 200,000 per cm, and no gap is given where it ends well below the cells' lowest transitions. The index is at 633 nm, from ε∞ in a finite field, with that spectrum's dispersion.", "check_against_measurements": {"summary": "Against measurements on dense films and bulk glasses of oxides and oxynitrides, this method's mean error, and its root-mean-square error in a change, were: density 1% low and 5% (45 cases); Young's modulus 18% low and 21% (29 cases); index 1% high and 3% (34 cases); dielectric constant κ 3% low and 37% (76 cases); Tauc gap 13% low and 23% (31 cases, and 1 with no value). Over amorphous materials of all sorts, they were 1% high and 2% for 50 bond lengths, and 1% high and 13% for 53 coordination numbers. No formation energy or thermal conductivity was compared.", "properties": {"density": {"bar": "met", "least_change_taken_as_resolved": "12%"}, "Young's modulus": {"bar": "missed, with an error in a change of 21% (23% among films), against a bar of 11% and 64% for predicting no change", "least_change_taken_as_resolved": "26%"}, "refractive index": {"bar": "missed, with an error in a change of 4.1% among films, against a bar of 3.5% and 19% for predicting no change", "least_change_taken_as_resolved": "7%"}, "dielectric constant κ": {"bar": "missed, with an error in a change of 37% (45% among films), against a bar of 15% and 90% for predicting no change", "least_change_taken_as_resolved": "57%"}, "Tauc gap": {"bar": "missed, with an error in a change of 23%, against a bar of 9% and 39% for predicting no change", "least_change_taken_as_resolved": "26%"}, "mean bond length": {"bar": "missed, with an error in a change of 2.7% among films, against a bar of 2% and 22% for predicting no change", "least_change_taken_as_resolved": "4%"}, "mean coordination number": {"bar": "missed, with an error in a change of 13% (15% among films), against a bar of 10% and 69% for predicting no change", "least_change_taken_as_resolved": "17%"}}}, "atoms_in_the_cell": {"N": 28, "O": 31, "Si": 29, "Y": 10}, "density_g_per_cm3": 3.686, "youngs_modulus_gpa": 161.781, "mean_coordination": 4.744, "mean_bond_length_angstrom": 1.951, "formation_energy_ev_per_atom": -2.236, "bulk_modulus_gpa": 117.934, "shear_modulus_gpa": 63.625, "failures": [], "structure_from_the_learned_potential": {"cubic_cell_side_angstrom": 10.562, "positions_angstrom": {"N": [[8.137, 9.529, 1.822], [4.887, 9.255, 2.843], [7.353, 9.621, 6.527], [2.522, 0.093, 4.47], [0.297, 10.003, 8.427], [2.832, 2.768, 6.519], [4.647, 9.082, 7.516], [8.098, 9.498, 9.229], [3.783, 4.35, 8.799], [6.39, 0.836, 8.245], [2.064, 5.461, 6.602], [9.755, 6.421, 10.12], [1.763, 8.334, 6.832], [9.456, 7.957, 7.067], [2.55, 0.382, 7.063], [4.55, 7.266, 9.695], [10.163, 7.568, 2.227], [0.118, 3.659, 6.411], [10.299, 10.192, 5.733], [4.627, 6.341, 6.995], [1.906, 6.857, 0.68], [8.625, 5.626, 5.729], [5.367, 10.351, 0.099], [3.015, 7.125, 4.626], [8.665, 8.284, 4.448], [6.887, 5.636, 0.056], [1.089, 3.084, 1.803], [8.009, 0.507, 4.278]], "O": [[0.148, 10.246, 3.048], [1.718, 4.145, 4.222], [0.452, 9.03, 0.48], [2.552, 9.058, 9.397], [5.2, 2.681, 0.294], [4.185, 2.26, 4.35], [8.028, 3.206, 5.943], [0.355, 6.91, 5.046], [2.185, 8.875, 2.479], [6.161, 3.569, 3.379], [9.716, 3.89, 3.832], [6.839, 7.425, 8.099], [8.93, 4.046, 0.581], [3.638, 0.631, 2.046], [4.113, 1.752, 8.911], [3.797, 4.046, 2.194], [6.34, 1.019, 2.39], [0.89, 3.272, 9.261], [1.428, 0.801, 10.46], [4.981, 0.574, 5.895], [7.056, 7.364, 2.398], [5.483, 3.227, 6.958], [4.568, 6.626, 2.147], [8.774, 1.695, 1.965], [7.297, 1.538, 10.315], [4.359, 4.893, 4.668], [5.678, 7.196, 4.585], [8.572, 4.709, 8.631], [2.238, 6.533, 8.742], [0.578, 1.853, 4.353], [9.251, 1.516, 8.739]], "Si": [[1.132, 9.94, 9.799], [0.769, 0.265, 4.474], [1.806, 7.016, 5.763], [3.261, 5.596, 7.83], [5.171, 7.566, 8.107], [0.576, 3.177, 3.362], [5.191, 0.033, 1.725], [3.338, 1.164, 5.707], [9.336, 7.103, 5.518], [5.825, 10.315, 7.072], [9.313, 4.085, 5.431], [0.218, 9.12, 7.043], [7.965, 0.443, 2.603], [8.537, 9.841, 5.239], [8.024, 8.635, 7.794], [8.461, 5.288, 10.186], [2.861, 7.454, 9.951], [8.503, 8.176, 2.757], [4.55, 3.661, 3.606], [5.586, 1.305, 9.778], [1.72, 3.94, 5.88], [2.929, 9.423, 7.531], [3.274, 9.926, 3.126], [7.929, 0.647, 9.038], [5.52, 7.626, 3.009], [4.409, 6.425, 5.243], [0.595, 8.995, 2.175], [0.19, 7.123, 0.626], [4.095, 2.997, 7.8]], "Y": [[6.815, 8.436, 0.129], [2.505, 5.921, 2.755], [0.67, 1.661, 7.677], [6.491, 2.026, 5.014], [7.014, 4.841, 7.169], [4.869, 5.202, 0.248], [7.134, 3.107, 1.423], [10.143, 2.298, 0.282], [0.215, 5.092, 8.349], [2.859, 2.392, 0.597]]}}, "structure_relaxed_by_dft": {"cubic_cell_side_angstrom": 10.53, "positions_angstrom": {"N": [[8.113, 9.501, 1.833], [4.881, 9.223, 2.821], [7.332, 9.579, 6.515], [2.515, 0.08, 4.446], [0.297, 9.98, 8.412], [2.815, 2.763, 6.485], [4.643, 9.055, 7.506], [8.076, 9.495, 9.206], [3.753, 4.319, 8.782], [6.372, 0.864, 8.198], [2.061, 5.451, 6.583], [9.708, 6.43, 10.068], [1.762, 8.31, 6.82], [9.435, 7.926, 7.06], [2.57, 0.393, 7.024], [4.542, 7.243, 9.678], [10.128, 7.526, 2.225], [0.116, 3.664, 6.397], [10.273, 10.158, 5.715], [4.628, 6.315, 6.979], [1.898, 6.812, 0.682], [8.576, 5.611, 5.739], [5.373, 10.317, 0.085], [3.017, 7.125, 4.617], [8.64, 8.259, 4.441], [6.851, 5.551, 0.019], [1.067, 3.089, 1.784], [7.98, 0.516, 4.277]], "O": [[0.143, 10.224, 3.031], [1.694, 4.154, 4.198], [0.434, 8.985, 0.476], [2.541, 9.03, 9.389], [5.169, 2.676, 0.276], [4.146, 2.239, 4.329], [7.999, 3.192, 5.965], [0.351, 6.879, 5.031], [2.178, 8.839, 2.453], [6.133, 3.562, 3.37], [9.659, 3.874, 3.832], [6.831, 7.406, 8.115], [8.934, 4.061, 0.622], [3.624, 0.634, 2.019], [4.084, 1.724, 8.874], [3.766, 4.026, 2.176], [6.324, 1.029, 2.377], [0.949, 3.246, 9.252], [1.41, 0.782, 10.479], [4.973, 0.562, 5.856], [7.051, 7.317, 2.375], [5.452, 3.217, 6.934], [4.559, 6.591, 2.147], [8.759, 1.707, 1.971], [7.291, 1.566, 10.269], [4.32, 4.876, 4.644], [5.683, 7.167, 4.57], [8.592, 4.649, 8.615], [2.24, 6.517, 8.721], [0.593, 1.854, 4.348], [9.234, 1.537, 8.681]], "Si": [[1.125, 9.906, 9.785], [0.772, 0.261, 4.46], [1.803, 6.999, 5.745], [3.259, 5.573, 7.81], [5.161, 7.539, 8.097], [0.552, 3.172, 3.344], [5.175, 0.043, 1.709], [3.339, 1.167, 5.651], [9.301, 7.078, 5.512], [5.811, 10.284, 7.045], [9.272, 4.081, 5.434], [0.217, 9.093, 7.034], [7.945, 0.451, 2.602], [8.512, 9.816, 5.229], [8.017, 8.612, 7.786], [8.448, 5.263, 10.157], [2.86, 7.428, 9.941], [8.486, 8.141, 2.754], [4.518, 3.641, 3.585], [5.564, 1.308, 9.743], [1.712, 3.938, 5.852], [2.928, 9.401, 7.494], [3.265, 9.896, 3.096], [7.909, 0.671, 8.991], [5.52, 7.597, 2.995], [4.407, 6.407, 5.228], [0.583, 8.957, 2.173], [0.188, 7.086, 0.626], [4.063, 2.974, 7.773]], "Y": [[6.797, 8.415, 0.125], [2.497, 5.897, 2.758], [0.672, 1.665, 7.625], [6.476, 2.037, 5.012], [6.986, 4.813, 7.209], [4.834, 5.161, 0.252], [7.113, 3.12, 1.415], [10.089, 2.286, 0.276], [0.24, 5.083, 8.337], [2.793, 2.448, 0.505]]}}, "run_times": ["melt and quench on the learned potential PET-MAD-S 1.6 (with VASP's single points, to correct its pressure), 6 runs (98 to 100 atoms): 6,427 to 7,202 s each on 4 vCPUs (AMD EPYC).", "r²SCAN+rVV10 relaxation in VASP, 6 runs (98 to 100 atoms): 234 to 618 s each on 16 vCPUs (AMD EPYC, Intel Xeon).", "r²SCAN response to a field in VASP, 4 runs (98 to 100 atoms): 892 to 2,011 s each on 16 vCPUs (AMD EPYC).", "r²SCAN+rVV10 force constants in VASP, 4 runs (98 to 100 atoms): 367 to 812 s each on 16 vCPUs (AMD EPYC, Intel Xeon).", "r²SCAN+rVV10 elastic constants in VASP, 6 runs (98 to 100 atoms): 617 to 1,165 s each on 16 vCPUs (AMD EPYC, Intel Xeon).", "HSE06 levels in VASP, 4 runs (98 to 100 atoms): 120 to 214 s each on 16 vCPUs (AMD EPYC, Intel Xeon).", "r²SCAN optical spectrum in VASP, 4 runs (98 to 100 atoms): 397 to 592 s each on 16 vCPUs (AMD EPYC)."]}